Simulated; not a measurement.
{"film": "amorphous In–Zn oxide (In:Zn = 1:1)", "defect": "one added H", "method": "Plane-wave PAW DFT in VASP 6.6.1, with the potentials In_d, Ga_d_GW, Zn, O and H, at 450 eV, in a periodic amorphous cell of about 72 metal atoms, made self-consistent at the one k-point (¼, ¼, ¼). Each run begins with a rough one in PBEsol, which in a charged cell gives a BRMIX warning, as it starts from neutral atoms. Every run is a single point at a structure that r²SCAN relaxed in our DFT code, in a cell that a learned potential had quenched. A defect's structure is a minimum from a search about one site. It needn't be the lowest there, nor its charge the stable one. The cell has one defect for about 100 O, and a uniform background cancels any charge. Its O are matched to the perfect film's by the least movement, which also names any vacant site, and a distance from the defect is from the nearest of that site and its H. r²SCAN and LAK are meta-GGAs, and HSE06 is a screened hybrid. A quadrupole coupling, as NMR sees it, is C_Q = eQV_zz/h, where V_zz is the largest principal value in size of the electric field gradient at the nucleus, with the atoms at rest and no spin. η is that tensor's asymmetry, from 0 to 1, and near 1 the sign of C_Q means little. Q is 2.85783 for ²H, −25.58 for ¹⁷O, 772 for ¹¹⁵In, 107 for ⁷¹Ga and 122 for ⁶⁷Zn, in mb (Pyykkö, Mol. Phys. 116, 1328, 2018), the last good to 8%. The cores are frozen, so their polarisation is left out. The atoms described are any H, any hydroxyl's O, the nearest metal to any H on metal and, where electrons are trapped, the nearby metal or pair of metals whose spheres gain most s electrons in r²SCAN. Beside an H, those must also match the metals that hold the electrons in our DFT code. If that leaves no O or no metal, the most changed one is added, which is that within 4 Å whose 1s level the defect moves most, up or down. In, Ga and Zn count as bonded to O within 2.65, 2.35 and 2.5 Å, and to H within 2.45, 2.2 and 2.25, and H to O within 1.3.", "film's_making": "The film is modelled by 7 cubic, periodic and stoichiometric cells of 162 atoms, with no surface and no hydrogen of their own. A learned potential cooled each from a melt, at 10 K/ps from 1,900 to 700 K, at no pressure. 5 more of this film's cells were dropped for beginning to crystallise. r²SCAN relaxed the cells to zero pressure, though a cube keeps a shear stress of about 1 GPa, and aged them: it put a vacancy (neutral, and +2) or a proton at each O, or a hydride beside each metal atom, relaxed, undid that and relaxed again, and kept any form that was over 0.04 eV lower with no O–O or metal–metal bond. A wider search can still find lower ones. A sputtered or ALD film isn't made so, and its structure may differ.", "known_errors": "Against PySCF's r²SCAN with all electrons in 11 small molecules, the gradients at In, Ga and Zn were on average 10 to 12% too small with the usual potentials, and 2 to 4% with semicore ones, which free the next s and p shells. With either they were about 4% too small at O, and 3% too large at H. In four cells of amorphous InGaZnO₄, semicore potentials raised In's by 10%, Ga's by 9% and Zn's by 4%. No value here is corrected for that. In five defects' cells with the usual potentials, a cutoff of 600 eV or four k-points moved an element's in r²SCAN by under 1% on average. No larger cell was tried, and no second code has repeated a film.", "lab_check": "Against seven measured couplings of Zn, Ga and O in crystalline oxides and hydroxides, r²SCAN's median miss was 20%, which misses our bar of 15%, LAK's 20% and HSE06's 18%. r²SCAN's were 20 to 26% too small at three Ga, 43% at the one Zn, and up to 17% too large at three O. With semicore potentials, which we tried afterwards, its median miss was 18%. We found none at In or H, or in a film.", "series": "Quadrupole couplings: added H atoms in amorphous In–Zn oxide (In:Zn = 1:1)", "cell": {"name": "cell 4, site 139", "atoms_with_no_defect": "In36 Zn36 O90", "side_Å": 12.76, "film's_density_g/cm³": 6.32}, "charge": "−1", "hydrogen_is": "H on metal", "atoms_within_4_Å_of_the_defect_or_described_below,_by_their_numbers_in_this_cell,_xyz_in_Å": "H 162: 0.00 0.00 0.00; Zn 55: -1.44 0.79 0.38; In 15: 1.09 -1.15 -0.92; O 139: 0.79 1.53 1.75; Zn 47: 1.28 -0.42 2.05; O 141: 1.06 -2.04 1.09; O 108: -2.33 -0.09 -1.05; O 79: 2.29 0.90 -0.89; In 25: 0.99 2.57 -0.13; O 85: -1.10 2.49 -0.62; O 93: -0.82 -2.18 -1.75; O 90: 0.84 -0.36 -2.94; O 121: -2.05 0.70 2.22; Zn 56: -0.66 -2.96 1.40; In 17: -1.42 -0.45 -3.09; In 18: -2.78 -2.20 -0.95; O 103: -2.49 -2.41 1.28; O 111: 1.90 -2.97 -1.51; O 100: 0.21 -0.74 3.77; Zn 70: -0.75 2.73 -2.66; In 23: -0.59 1.20 3.70", "about_this_form": ["This form came from a search for H on metal, which usually isn't the lowest at this charge: in r²SCAN a hydroxyl beside a metal–metal bond is often lower."], "nuclei": [{"nucleus": "²H of atom 162", "is": "an H on metal", "neighbours_(and_how_many_O_each_metal_has)": "Zn at 1.69 Å (3 O), In at 1.84 Å (5 O); nearest O at 2.45 and 2.54 Å", "C_Q_MHz": {"r²SCAN": 0.08, "LAK": 0.082, "HSE06": 0.083}, "η": {"r²SCAN": 0.06, "LAK": 0.06, "HSE06": 0.05}}, {"nucleus": "¹⁷O of atom 141", "is": "the most changed O within 4 Å", "neighbours_(and_how_many_O_each_metal_has)": "Zn at 1.91 Å (4 O), Zn at 1.97 Å (4 O), Zn at 2.07 Å (4 O), In at 2.20 Å (5 O)", "from_the_defect_Å": 2.55, "in_the_perfect_film": "Zn at 1.88 Å (4 O), Zn at 2.02 Å (4 O), In at 2.06 Å (5 O), Zn at 2.25 Å (5 O)", "moved_from_there_Å": 1.39, "in_the_perfect_film_in_r²SCAN": {"C_Q_MHz": -2.03, "η": 0.5}, "C_Q_MHz": {"r²SCAN": -2.59, "LAK": -2.5, "HSE06": -2.68}, "η": {"r²SCAN": 0.36, "LAK": 0.29, "HSE06": 0.39}}, {"nucleus": "⁶⁷Zn of atom 55", "is": "the nearest metal to an H on metal", "neighbours": "O at 1.90, 1.95 and 2.00 Å; H at 1.69 Å; nearest metal In at 3.06 Å", "from_the_defect_Å": 1.69, "in_the_perfect_film": "O at 1.91, 1.95, 2.07, 2.25 and 2.50 Å; nearest metal In at 3.09 Å", "moved_from_there_Å": 0.23, "in_the_perfect_film_in_r²SCAN": {"C_Q_MHz": -24.5, "η": 0.86}, "C_Q_MHz": {"r²SCAN": -17.7, "LAK": -17.6, "HSE06": -18.2}, "η": {"r²SCAN": 0.88, "LAK": 0.84, "HSE06": 0.83}}], "other_atoms_within_4_Å": {"columns": "the atom (and its neighbours), its distance from the defect in Å, C_Q in MHz in the perfect film in r²SCAN, the same here in r²SCAN, LAK and HSE06, and η here in r²SCAN", "rows": ["In 15 (5 O and 1 H, was 5 O) 1.84 274 318 316 333 0.69", "O 139 (In2Zn2, was In2Zn3) 2.45 3.04 -3.44 -3.30 -3.60 0.36", "Zn 47 (4 O) 2.46 -30.8 -18.5 -18.8 -19.1 0.93", "O 108 (In3Zn) 2.55 2.06 1.65 1.63 1.62 0.53", "O 79 (In3Zn) 2.62 -1.37 1.33 1.33 1.40 0.23", "In 25 (6 O) 2.76 171 160 160 168 0.55", "O 85 (In2Zn2) 2.80 -3.44 -3.28 -3.08 -3.53 0.99", "O 93 (In4) 2.92 2.97 2.02 1.84 2.20 0.25", "O 90 (In4) 3.08 1.95 2.25 2.19 2.34 0.79", "O 121 (In2Zn2) 3.10 -1.51 -2.02 -1.96 -2.06 0.75", "Zn 56 (4 O) 3.34 -14.4 -17.8 -18.0 -18.7 0.68", "In 17 (6 O) 3.43 -127 -108 -108 -115 0.69", "In 18 (6 O) 3.67 -239 -243 -241 -256 0.61", "O 103 (InZn3) 3.69 1.99 2.06 1.92 2.13 0.85", "O 111 (In3) 3.84 5.42 5.56 5.20 5.83 0.30", "O 100 (In2Zn2) 3.85 -2.37 -2.54 -2.34 -2.76 0.21", "Zn 70 (4 O) 3.88 -24.1 -24.9 -25.1 -26.1 0.56", "In 23 (6 O) 3.93 178 174 173 181 0.54"]}, "run_times": ["r²SCAN ground state, with core levels and field gradients, in VASP, 2 runs (162 to 163 atoms): 439 to 717 s each on 16 vCPUs (Intel Xeon).", "LAK ground state, with core levels and field gradients, in VASP (163 atoms): 1,337 s on 16 vCPUs (AMD EPYC).", "HSE06 ground state, with core levels and field gradients, in VASP (163 atoms): 3,166 s on 16 vCPUs (Intel Xeon)."]}